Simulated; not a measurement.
{"formula": "MgIn9Bi2", "space_group": "P4/mmm", "property": "electric field gradients and quadrupole couplings", "method": {"name": "r²SCAN", "program": "dft", "known_error": "In our tests on 74 crystals, 83 quadrupole couplings of various elements lay typically 10% from the measured ones, and within 25% four times in five, though small ones can be far off."}, "notes": ["The gradients are for atoms at rest. Vzz is the tensor's principal value of largest size. A coupling is the size of eQVzz/h, for the isotope's tabulated quadrupole moment Q (Stone, IAEA, INDC(NDS)-0833, 2021, and for Bi arXiv:2503.19488). A site's number counts its element's sites in the structure's order. The gradients are calculated with harder PAW data than usual, which can change the gradients at elements other than Bi by about a tenth.", "Spin–orbit coupling is left out, which can move the gradients at and beside In and Bi. In our tests it moved some heavy elements' by next to nothing, and Bi's in Bi₂Se₃ by over half."], "caution": "Some of these results are doubtful; see the notes after them.", "structure": {"cell": {"a": 4.548, "c": 15.736}, "sites": [["Mg", "1a", 0, 0, 0], ["In", "1c", 0.5, 0.5, 0], ["In", "2e", 0, 0.5, 0.5], ["In", "2h", 0.5, 0.5, 0.3431], ["In", "4i", 0, 0.5, 0.1512], ["Bi", "2g", 0, 0, 0.3119]], "relaxed_in": "r²SCAN", "starting_structure": "a calculated one from the Alexandria database"}, "values": {"sites": {"Mg": {"Vzz_1e21_V_per_m2": 0.17, "asymmetry": 0.0, "isotope": "25Mg", "quadrupole_coupling_size_MHz": 0.831, "highest_NQR_line_MHz": 0.249}, "In1": {"Vzz_1e21_V_per_m2": 7.93, "asymmetry": 0.0, "isotope": "115In", "quadrupole_coupling_size_MHz": 148, "highest_NQR_line_MHz": 24.7}, "In2": {"Vzz_1e21_V_per_m2": 6.59, "asymmetry": 0.65, "isotope": "115In", "quadrupole_coupling_size_MHz": 123, "highest_NQR_line_MHz": 19.8}, "In3": {"Vzz_1e21_V_per_m2": 7.28, "asymmetry": 0.0, "isotope": "115In", "quadrupole_coupling_size_MHz": 136, "highest_NQR_line_MHz": 22.7}, "In4": {"Vzz_1e21_V_per_m2": -2.76, "asymmetry": 0.69, "isotope": "115In", "quadrupole_coupling_size_MHz": 51.5, "highest_NQR_line_MHz": 8.25}, "Bi": {"Vzz_1e21_V_per_m2": 14.1, "asymmetry": 0.0, "Vzz_axis": "along c", "isotope": "209Bi", "quadrupole_coupling_size_MHz": 143, "highest_NQR_line_MHz": 23.9}}}, "ground_state": {"method": "r²SCAN", "program": "dft", "energy_above_hull_meV_per_atom": 83, "magnetic_order": "none"}, "notes_on_the_results": {"notes": ["By Löwdin's projections, Bi's p orbital along the axis of Vzz holds 0.96 electrons, and the two across it 1.02 each on average. These counts move charge from anions to cations, so they compare only between sites with like neighbours, and to about 0.03 electron. In our tests an imbalance of under 0.2 electron followed the gradient poorly.", "At Mg, In1, In2, In3 and In4, a coarser mesh of k-points may change the gradient by up to a quarter, or by 0.04 × 10²¹ V/m² where it is small."]}, "run_times": {"this_property": ["r²SCAN single point with electric field gradients (12 atoms, 588 k-points, 800 eV cutoff): 34 s on 16 vCPUs (AMD EPYC).", "r²SCAN single point with electric field gradients (12 atoms, 256 k-points, 800 eV cutoff): 79 s on 4 vCPUs (AMD EPYC).", "r²SCAN single point (12 atoms, 288 k-points): 47 s on 4 vCPUs (AMD EPYC).", "Together these used 17 vCPU-minutes."]}}